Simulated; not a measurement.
{"formula": "Y2SnSe4", "space_group": "Fd-3m", "property": "band gap under pressure", "method": {"name": "r²SCAN+rVV10, from cells of slightly less and more volume with the shape and atoms relaxed, at 0 K", "program": "dft", "known_error": "In our tests of r²SCAN on nine mostly stiff crystals without moments, the gap's dE/d ln V was on average 1.0 eV from the measured one and its dE/dP 7 meV per GPa, though a soft crystal's error per GPa can be many times that."}, "notes": ["The slopes leave out spin–orbit coupling, which can change them.", "The remaining notes are on the crystal's structure and ground state.", "The gap in r²SCAN+rVV10 is typically 20 to 30% too narrow, by our tests."], "values": {"gap_slope_with_pressure_meV_per_GPa": -100, "gap_slope_with_log_volume_eV": 5.09, "least_direct_gap_slope_with_log_volume_eV": 3.51, "hydrostatic_bulk_modulus_GPa": 50.8}, "structure": {"origin_choice": 2, "cell": {"a": 11.976}, "sites": [["Y", "16c", 0, 0, 0], ["Sn", "8b", 0.375, 0.375, 0.375], ["Se", "32e", 0.2386, 0.2386, 0.2386]], "relaxed_in": "r²SCAN+rVV10", "starting_structure": "a calculated one from the Open Quantum Materials Database"}, "ground_state": {"method": "r²SCAN+rVV10", "program": "dft", "energy_above_hull_meV_per_atom": 84, "band_gap_eV": 1.37, "band_gap_with_spin_orbit_eV": 1.34, "magnetic_order": "none"}, "notes_on_the_results": {"notes": ["With 2% less and more volume (steps of 0.02 in ln V), and the shape and atoms relaxed, the pressure changes by +1.05 and −0.98 GPa, which is a bulk modulus of 50.8 GPa.", "The r²SCAN+rVV10 gap changes by −104 meV when squeezed and by +100 meV when stretched, so dE/d ln V is 5.09 eV and dE/dP is −100.2 meV per GPa.", "The least direct gap changes by −72 meV when squeezed and by +68 meV when stretched, so its dE/d ln V is 3.51 eV and its dE/dP is −69.2 meV per GPa."]}, "run_times": {"this_property": ["r²SCAN+rVV10 relaxation in a fixed cell, 3 runs (14 atoms, 5×5×5 k-mesh): from 8 s (2 steps) to 12 s (3 steps) on 16 vCPUs (Intel Xeon), summing to 31 s.", "r²SCAN+rVV10 single point with band energies, 3 runs (14 atoms, 3×3×3 k-mesh, bands at 10 k-points): 15 to 16 s each on 4 vCPUs (Intel Xeon), summing to 46 s.", "Together these used 11 vCPU-minutes."]}}